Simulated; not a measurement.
{"formula": "CuBC4N4", "space_group": "P-43m", "property": "surface energy and band edges", "of": {"face": "(1 1 0)", "termination": "N, with C at 0.94 Å beneath it as cut"}, "method": {"name": "r²SCAN on a slab, with HSE06 for the band edges that are marked so", "program": "dft", "known_error": "In our tests on ten faces, ionisation energies were on average 0.4 eV off in HSE06 and 0.8 in r²SCAN, and up to 1.1 and 1.7 too low (MgO), and seven faces' affinities 0.3 and 0.4 eV off on average, and up to 0.9 and 1.2; the surface energy is untested."}, "notes": ["The band edges are the crystal's own, and leave out the face's states in the gap.", "The cut isn't flat, but goes round some atoms.", "The cut breaks 4.9 Cu–N (1.93 Å) bonds per nm², for the two new faces together.", "The slab is bare and stoichiometric. A learned potential (PET-OMat) chose its cut and starting positions, from which r²SCAN relaxed it, with its middle held. A reconstruction may have been missed.", "The remaining notes are on the crystal's structure and ground state.", "The gap in r²SCAN is typically 20 to 30% too narrow, by our tests."], "structure": {"cell": {"a": 5.385}, "sites": [["Cu", "1a", 0, 0, 0], ["B", "1b", 0.5, 0.5, 0.5], ["C", "4e", 0.3303, 0.3303, 0.3303], ["N", "4e", 0.2067, 0.2067, 0.2067]], "relaxed_in": "r²SCAN", "starting_structure": "a measured one from the Crystallography Open Database", "slab": {"atoms": 50, "thickness_A": 19.0, "surface_cell": {"a": 5.39, "b": 7.62, "gamma": 90.0}}}, "values": {"surface_energy_J_per_m2": 0.29, "ionisation_energy_eV": 7.35, "electron_affinity_eV": 3.9, "ionisation_energy_hse06_eV": 8.28, "electron_affinity_hse06_eV": 3.45, "gap_at_face_eV": 3.08, "empty_surface_states_below_conduction_bottom_eV": 0.37, "tensile_surface_stress_averaged_over_directions_N_per_m": -0.1, "outer_atoms_move_out_from_slab_middle_A": {"N": -0.13}}, "ground_state": {"method": "r²SCAN", "program": "dft", "energy_above_hull_meV_per_atom": 492, "magnetic_order": "none"}, "run_times": {"this_property": ["The learned potential PET-OMat, first guess at the structure, which DFT may not use (10 atoms): 9 s on 4 vCPUs (Intel Xeon).", "The learned potential PET-OMat, screening and relaxations of candidate slabs, 5 runs (at most 128 atoms): from 3.5 min (1 face) to 12 min (8 faces) on 16 vCPUs, summing to 38 min.", "r²SCAN relaxation in a fixed cell, 2 runs (9 k-points, cell with vacuum, 5 steps): 25 s (30 atoms) and 38 s (50 atoms) on 4 vCPUs (AMD EPYC 9R45).", "r²SCAN single point, 9 runs: from 5 s (10 atoms, 72 k-points) to 3.8 min (60 atoms, 64 k-points, cell with vacuum) on 4 vCPUs, summing to 8.3 min.", "r²SCAN single point, 2 runs (9 k-points, cell with vacuum): 39 s (80 atoms) and 62 s (90 atoms) on 16 vCPUs.", "r²SCAN single point with band energies (50 atoms, 12 k-points, bands at 22 k-points, cell with vacuum): 4 s on one H100 GPU.", "r²SCAN single point with band energies (10 atoms, 54 k-points, bands at 1 k-point): 8 s on 4 vCPUs (Intel Xeon Platinum 8259CL).", "HSE06 single point with band energies (10 atoms, 32 k-points, bands at 2 k-points): 15 s on 16 vCPUs (AMD EPYC).", "r²SCAN single point with band energies (10 atoms, 32 k-points, bands at 1 k-point): 5 s on 4 vCPUs (Intel Xeon).", "r²SCAN single point with band energies (80 atoms, 9 k-points, bands at 14 k-points, cell with vacuum): 66 s on 16 vCPUs (AMD EPYC).", "r²SCAN single point, 4 runs: from 10 s (10 atoms, 80 k-points) to 81 s (10 atoms, 1,485 k-points) on 4 vCPUs (Intel Xeon), summing to 3.8 min.", "r²SCAN single point, 4 runs (cell with vacuum): from 16 s (50 atoms, 9 k-points) to 3.7 min (80 atoms, 55 k-points) on 16 vCPUs (AMD EPYC), summing to 5.1 min.", "HSE06 single point, 2 runs (cell with vacuum): 41 s (50 atoms, 4 k-points) and 81 s (30 atoms, 6 k-points) on 16 vCPUs.", "r²SCAN relaxation in a fixed cell, 2 runs (6 k-points, cell with vacuum): 35 s (50 atoms, 5 steps) and 51 s (80 atoms, 6 steps) on 16 vCPUs.", "Together these used 14 vCPU-hours and 4 s of an H100.", "These runs were for 5 cuts of its faces together."]}}